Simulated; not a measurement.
{"formula": "CdSe", "space_group": "F-43m", "property": "core-level shift in X-ray photoemission", "of": {"line": "Cd 3d", "reference": "cadmium, in space group 194"}, "method": {"name": "r²SCAN without spin–orbit coupling, with a core electron taken out of one atom in a supercell of 32 atoms, and the valence electrons relaxed (ΔSCF). Our own script subtracts the reference crystal's result", "program": "VASP 6.6.1, with our DFT code and pydefect 0.10.1 for a charged supercell's images", "known_error": "In our tests on 31 lines of mostly covalent crystals with a gap and no oxygen or halogen, it missed the measured shifts by 0.3 eV on average, usually too high, and by about 0.9 in diamond, AlN and ZnS, while in ionic oxides most shifts were about 1 eV too high."}, "notes": ["The hole leaves the supercell charged. The screening part includes a correction of +0.33 eV for its periodic images, with the electrons' permittivity of 6.5 that our DFT code gives in r²SCAN.", "Counted from the valence band's top, as the known error's measurements of such crystals are too, a shift tells as much of that top as of the atom's charge. Counted from the Fermi level, as most spectra are, the line would lie higher by up to that top's real distance from the conduction band. The top is r²SCAN's, whose error differs between kinds of state, so a small shift between two crystals with unlike tops may be the functional's.", "A positive shift is a higher binding energy than the reference's. The initial-state part is from the level's depth in the ground state, and the screening part is positive where the hole is screened less well than in the reference. Satellites, vibrations and surfaces are left out.", "The level's depth is from the crystal's own cell, and the screening part from two runs of the supercell with the same settings, with the hole and without. There the hole's atom is a species of its own, and the others may have softer PAW files.", "The reference was calculated at its measured structure."], "caution": "The crystal's structure or ground state is in some doubt; see the notes after the results.", "structure": {"cell": {"a": 6.101}, "sites": [["Cd", "4a", 0, 0, 0], ["Se", "4c", 0.25, 0.25, 0.25]], "relaxed_in": "r²SCAN+rVV10", "starting_structure": "a calculated one from the Materials Project"}, "values": {"binding_energy_from_the_valence_band_top_eV": 404.23, "binding_energy_shift_eV": -0.97, "initial_state_part_eV": -1.97, "screening_part_eV": 1.0, "counted_from": "the valence band's top", "reference_counted_from": "the Fermi level"}, "ground_state": {"method": "r²SCAN+rVV10", "program": "our DFT code", "energy_above_hull_meV_per_atom": 0, "magnetic_order": "none"}, "notes_on_the_results": {"notes": ["The remaining notes are on the crystal's structure and ground state.", "At its size, the gap in r²SCAN+rVV10 is typically 20 to 40% too narrow, by our tests, and can be under half the real one."]}, "run_times": {"this_property": ["Our DFT code, r²SCAN DFPT permittivity and Born charges with their ground state (2 atoms, 8×8×8 k-mesh, 10×10×10 k-mesh for the density and further k-points of its own for the field's response): 13 s on 4 vCPUs (AMD EPYC).", "pydefect, image-charge correction: 1 s on 4 vCPUs (AMD EPYC).", "Its runs, timed or not, include those on its reference."]}}